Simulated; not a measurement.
{"series": "La in place of the oxide's cation, in a stack of amorphous Al₂O₃ between Mo(110) electrodes, by its depth", "what_changes": "its depth", "about": "These values are gathered from the members' own records, and the series may have further members that aren't given here. A pair of members is compared in the methods that have both. The methods disagree on it if two put it in opposite orders, each by more than any stated margin, and it's otherwise too close to tell if one is within that margin. Signs are counted likewise. A percentage is null where the mean size is within the margin. Agreement between methods doesn't show that they're right.", "quantities": [{"quantity": "the formation energy at the electrode's Fermi level, with atoms from their elements, in eV", "methods_and_checks": ["Plane-wave PAW DFT, with waves that fade out about a cutoff of 510 eV and end at 561, a shifted 2×2×1 k-mesh and 0.2 eV of Gaussian smearing, extrapolated to none. The meta-GGA r²SCAN relaxed all the atoms, and so did the screened hybrid HSE06 for a defect that was put over 3.5 Å into the oxide. The other values, with the meta-GGA LAK's and the GGA PBEsol's, are single points on r²SCAN's structures. Each functional's last run had a search for lower electronic states, and a free spin unless a note says otherwise. A hybrid gives the oxide the widest gap of these, and is the least suited to the metal. Against 10 measured barriers for electrons, in stacks with stoichiometric interfaces, HSE06 was 1.34 eV off on average (42% of their size), mostly too low. That failed our check, as it did no better between like cases than predicting no change. Against 8 measured barriers for electrons, in stacks with oxidised interfaces, HSE06 was 0.80 eV off on average (25% of their size), mostly too low. That failed our check, as it did no better between like cases than predicting no change. A defect's shift of the barrier had the measured sign in 9 of 9 cases in HSE06, as a median over sites, though 7 of those medians were under 0.1 eV. No formation energy or size of a shift was checked. The members also differ in their sites' own bonding. The cell is neutral, so any charge on the defect comes from the electrodes, whose Fermi level sets it. Every value is for this cell's 8.9 × 10¹³ defects per cm², with no correction to a lone defect. Inside the oxide that density favours smaller charges, lowers a positive defect's levels and raises a negative one's. No value has vibrations or temperature. "], "members": [{"member": "2.7 Å from the electrode's outer plane at interface 1, where Al180 had four O", "note": "In r²SCAN the bonding also changed over 5 Å from the defect (O113–Al186, Al116–O178 and Al81–O178), which is particular to this model, and the bands' shifts include that dipole.", "HSE06": -0.29, "LAK": 0.02, "r²SCAN": -0.39, "PBEsol": -0.9}, {"member": "5.6 Å from the electrode's outer plane at interface 1, in the amorphous Al₂O₃, where Al207 had four O", "note": "In r²SCAN the bonding also changed over 5 Å from the defect (Al135–O198), which is particular to this model, and the bands' shifts include that dipole.", "HSE06": -1.34, "LAK": -1.39, "r²SCAN": -1.43}, {"member": "8.5 Å from the electrode's outer plane at interface 1, in the amorphous Al₂O₃, where Al225 had four O", "note": "Its charge state is 0 in HSE06. In HSE06 and r²SCAN the bonding also changed over 5 Å from the defect (O126–Al136, Mo80–Al136, O93–Al129 and O126–Al228), which is particular to this model, and the bands' shifts include that dipole. So the bands' shifts may include about that much of the stack's own rearrangement.", "HSE06": -1.43, "LAK": -1.57, "r²SCAN": -1.53}], "agreement": {"margin": 0.05, "all methods": {"on_each_member's_sign": {"agree": 2, "disagree": 0, "too_close_to_tell": 1}, "on_each_pair's_order": {"agree": 3, "disagree": 0}}, "LAK against HSE06": {"on_each_member's_sign": {"agree": 2, "disagree": 0, "too_close_to_tell": 1}, "on_each_pair's_order": {"agree": 3, "disagree": 0}, "mean_difference": 0.04, "mean_absolute_difference_as_percent_of_the_mean_size": 16.3, "mean_absolute_difference_in_changes_between_members_as_percent_of_their_mean_size": 39.5}, "r²SCAN against HSE06": {"on_each_member's_sign": {"agree": 3, "disagree": 0}, "on_each_pair's_order": {"agree": 3, "disagree": 0}, "mean_difference": -0.0967, "mean_absolute_difference_as_percent_of_the_mean_size": 9.5, "mean_absolute_difference_in_changes_between_members_as_percent_of_their_mean_size": 0.9}}}]}